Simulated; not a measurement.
{"formula": "Sn5O6", "space_group": "P2_1/c", "property": "lattice thermal conductivity", "of": {"temperature_K": 600}, "method": {"name": "the phonons' Boltzmann equation with three-phonon, four-phonon and isotope scattering, and wave-like tunnelling between branches, on forces from r²SCAN+rVV10", "program": "The DFT code, phono3py 4.13 and FourPhonon 1.3, with our own scripts for the force constants", "known_error": "In our test of r²SCAN+rVV10 near 300 K on 14 crystals of layers or chains, and none of molecules, it was typically a factor of 1.4 from the measured value, and mostly too high."}, "notes": ["The conductivity is a mean over directions, for the perfect lattice as it is at 0 K, whether or not that survives to this temperature.", "The force constants were fitted to the forces in 70 randomly displaced supercells, with Born charges found by perturbation theory with r²SCAN.", "The strongest bonds set the cubic forces' share, which says little of a loosely held atom.", "The carriers' medians are weighted by the heat that each mode carries, and that of the free path needn't be the product of the other two. These medians follow whichever modes still carry the heat, so more scattering can raise them.", "Branches are counted from the lowest at each wavevector.", "The phonons' mesh has 297 wavevectors, and a listed mode's share of the heat is that of all its equivalent wavevectors together. The modes nearest Γ also stand for the longer waves that the mesh misses, so their shares, and those of the lowest frequencies, depend on the mesh.", "Tunnelling between branches is in the conductivity, and is left out of the shares of the heat and of the medians.", "The grains' walls are taken to scatter every phonon.", "An element's sites are numbered in the order in which the structure lists them.", "Wavevectors q are in the reciprocal axes of the conventional cell.", "The values leave out spin–orbit coupling.", "The remaining notes are on the crystal's structure and ground state.", "The gap in r²SCAN+rVV10 is typically 20 to 30% too narrow, by our tests."], "caution": "Some of these results are doubtful; see the notes after them.", "structure": {"cell": {"a": 13.536, "b": 4.845, "c": 5.771, "beta": 91.93}, "sites": [["Sn", "2a", 0, 0, 0], ["Sn", "4e", 0.1954, 0.0015, 0.345], ["Sn", "4e", 0.4009, -0.0014, 0.8217], ["O", "4e", 0.0578, 0.1981, 0.2908], ["O", "4e", 0.1386, 0.6808, 0.5363], ["O", "4e", 0.4573, 0.1853, 0.1266]], "relaxed_in": "r²SCAN+rVV10", "starting_structure": "a calculated one from the Materials Project"}, "values": {"conductivity_W_per_m_K": 2.1, "conductivity_by_axis_W_per_m_K": {"a": null, "b": null, "c": 3.1}, "isotopically_pure_conductivity_W_per_m_K": 2.1, "conductivity_in_100_nm_grains_W_per_m_K": 1.7, "frequency_below_which_heat_is_carried_in_100_nm_grains_cm-1": {"50%": 50, "90%": 189}, "percent_of_heat_by_the_lowest_three_branches_in_100_nm_grains": 42, "lattice_thermal_diffusivity_mm2_per_s": 0.94, "isochoric_heat_capacity_MJ_per_m3_K": 2.27, "heat_carriers": {"median_free_path_nm": 19, "median_speed_km_per_s": 1.9, "median_lifetime_ps": 8.9, "percent_of_heat_capacity_that_carries_half_the_heat": 0.84}, "frequency_below_which_heat_is_carried_cm-1": {"50%": 40, "90%": 157}, "percent_of_heat_by_frequency_cm-1": {"0 to 25": 30, "25 to 50": 30, "50 to 75": 20, "75 to 100": 4, "100 to 125": 2, "125 to 150": 4, "150 to 175": 3, "175 to 200": 2, "200 to 225": 1, "225 to 250": 1, "over 250": 5}, "percent_of_heat_by_branch": {"1": 19, "2": 17, "3": 16, "4": 10, "5": 7, "6": 7, "7 to 66": 23}, "modes_that_carry_the_most_heat": [{"branch": 2, "at": "q = (1/3, 1/11, 0)", "equivalent_wavevectors": 4, "frequency_cm-1": 23, "speed_km_per_s": 2.7, "lifetime_ps": 30, "percent_of_heat": 3.2}, {"branch": 3, "at": "q = (0, 0, 1/9)", "equivalent_wavevectors": 2, "frequency_cm-1": 28, "speed_km_per_s": 4.0, "lifetime_ps": 29, "percent_of_heat": 3.1}, {"branch": 3, "at": "q = (0, 1/11, 0)", "equivalent_wavevectors": 2, "frequency_cm-1": 21, "speed_km_per_s": 3.3, "lifetime_ps": 43, "percent_of_heat": 3.0}, {"branch": 1, "at": "q = (0, 0, 1/9)", "equivalent_wavevectors": 2, "frequency_cm-1": 12, "speed_km_per_s": 2.0, "lifetime_ps": 77, "percent_of_heat": 2.1}, {"branch": 1, "at": "q = (0, 1/11, 1/9)", "equivalent_wavevectors": 4, "frequency_cm-1": 16, "speed_km_per_s": 1.9, "lifetime_ps": 48, "percent_of_heat": 2.0}, {"branch": 1, "at": "q = (0, 1/11, 0)", "equivalent_wavevectors": 2, "frequency_cm-1": 15, "speed_km_per_s": 2.3, "lifetime_ps": 60, "percent_of_heat": 2.0}, {"branch": 2, "at": "q = (0, 1/11, 1/9)", "equivalent_wavevectors": 4, "frequency_cm-1": 21, "speed_km_per_s": 2.3, "lifetime_ps": 30, "percent_of_heat": 1.9}, {"branch": 2, "at": "q = (0, 0, 1/9)", "equivalent_wavevectors": 2, "frequency_cm-1": 18, "speed_km_per_s": 2.7, "lifetime_ps": 39, "percent_of_heat": 1.9}], "heat_capacity_weighted_anharmonic_linewidth_percent_of_frequency": 3.7, "cubic_forces_at_classical_thermal_displacements_percent_of_harmonic": 23, "four_phonon_percent_of_heat_carrying_phonons_scattering": 15, "tunnelling_percent_of_conductivity": 13}, "ground_state": {"method": "r²SCAN+rVV10", "program": "dft", "energy_above_hull_meV_per_atom": 38, "magnetic_order": "none"}, "notes_on_the_results": {"notes": ["The lowest value by direction isn't settled, since much of it is tunnelling between modes, which this method overestimates across weakly bound layers or chains. So only the highest counts as a value.", "The conductivity would be 18% higher without four-phonon scattering, and 2% lower in the relaxation-time approximation.", "Our own correction for the longest sound waves, which phono3py's mesh samples poorly, gives 12% of the conductivity.", "Tunnelling isn't calculated again for the mean values without four-phonon scattering, with one isotope of each element and in grains, but is held at 0.29 W/(m K).", "By the fitted force constants, the lowest optical mode at Γ is 33 cm⁻¹, moving the atoms mostly along c, with 87% of its kinetic energy on Sn (54% on Sn3 and 21% on Sn2) and 13% on O; and the lowest mode of the waves that double the cell, at q = (1/2, 0, 0), is 19 cm⁻¹, moving the atoms mostly along c, with 84% of its kinetic energy on Sn (55% on Sn2 and 29% on Sn1) and 16% on O. Under 40 cm⁻¹ the fit can be off by tens of cm⁻¹, and can hide a weak instability.", "A separate calculation of its harmonic spectrum, by frozen waves, found no imaginary mode at its own wavevectors."]}, "run_times": {"this_property": ["Drawing of randomly displaced supercells: 2 s on 4 vCPUs (AMD EPYC).", "r²SCAN+rVV10 single point, 74 runs: from 17 s (66 atoms, 8 k-points) to 94 s (110 atoms, 2×2×2 k-mesh) on 16 vCPUs (AMD EPYC), summing to 44 min.", "r²SCAN DFPT permittivity and Born charges with their ground state (22 atoms, 40 k-points, further k-points of its own for the field's response): 54 s on 16 vCPUs (AMD EPYC).", "phono3py and FourPhonon, phonon Boltzmann transport with three-phonon scattering and randomly sampled four-phonon processes, after a fit of force constants to given forces (22 atoms, 297 three-phonon q-points): 8.2 min on 16 vCPUs (AMD EPYC).", "Together these used 14 vCPU-hours."]}}